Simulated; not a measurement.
{"material": "amorphous Hf₀.₆Si₀.₄O₂ on GaSb", "family": "amorphous insulators on silicon, germanium and other cubic channels", "design": {"channel": "GaSb", "host": "Hf", "guest": "Si", "share": 0.4, "nitrogen": 0}, "what": "one cell of amorphous Hf₀.₆Si₀.₄O₂", "formula": "Hf21O70Si14", "method": "Quenched from the melt with the learned potential PET-MAD, which also gave the vibrations, and relaxed with its cell in r²SCAN (our DFT code). The gap with vibrations is from one snapshot, so its difference from the gap at rest is noisy. A gap is at Γ. It passes over one filled level for every 20 anions, and up to as many empty ones that are spread over fewer than ten atoms. The optical permittivity is from r²SCAN in VASP.", "check_against_measurements": {"summary": "This method failed its check, against internal photoemission from one group on 12 channels and photoemission from seven groups on silicon. Between channels, a change in the insulator's conduction edge over the channel's valence edge was 0.68 eV off (root mean square), where 0.5 was allowed and predicting no change gives 0.70. A change of insulator was 0.69 eV off for electrons, against 0.64, and 0.87 for holes, against 0.92. Without silica, both were about twice as far off as predicting no change. Against internal photoemission, the conduction edges of insulators other than silica lay 0.5 eV too low on silicon, on average, and 0.5 eV too high on germanium. Barriers for holes were 0.7 eV too high on average, and Al₂O₃'s and HfO₂'s on silicon 0.9 to 2.3 eV too high. Nine of the alloy channels weren't compared, SiGe among them. The channel's gap, which the barrier for electrons subtracts, is unchecked, as are the density, the permittivity and the bonds.", "properties": {}}, "caveats": ["By our own rule, a cell is partly crystallised if its cations' strongest Bragg peak is over half a perfect crystal's. Glassy ones have 0.15 to 0.4 of it, and some lie between.", "The hybrid's gaps of these glasses can miss those of real films by about 2 eV either way. Silica's is 9.9 eV against a measured 8.9 (Afanas'ev and Stesmans, 2000)."], "quench_ps": 13.8, "partly_crystallised": false, "density_g_cm3": 5.526, "optical_permittivity_zz": 2.969, "gap_ev": {"r2scan": 4.824, "hse06": 5.925, "dielectric_dependent_pbe0": 7.53, "dielectric_dependent_pbe0_with_vibrations": 7.202}, "cations": {"Hf": {"anions_around": 5.762, "median_bond_angstrom": 2.086}, "Si": {"anions_around": 4.071, "median_bond_angstrom": 1.627}}, "largest_force_left_ev_angstrom": 0.03, "structure_from_learned_potential": {"lattice_angstrom": [[11.737, 0.0, 0.0], [0.0, 11.737, 0.0], [0.0, 0.0, 11.737]], "sites_fractional": [["O", 0.2634, 0.6489, 0.0311], ["O", 0.363, 0.6073, 0.8339], ["O", 0.967, 0.249, 0.6863], ["O", 0.509, 0.1981, 0.2211], ["O", 0.6439, 0.7806, 0.0771], ["O", 0.5043, 0.9974, 0.1265], ["O", 0.4447, 0.0373, 0.6506], ["Si", 0.179, 0.6189, 0.132], ["Si", 0.3082, 0.6899, 0.5824], ["O", 0.3285, 0.2226, 0.6955], ["Hf", 0.5074, 0.5598, 0.7386], ["O", 0.0895, 0.2763, 0.1381], ["O", 0.2626, 0.1671, 0.0523], ["Si", 0.1789, 0.699, 0.3708], ["Si", 0.4742, 0.0646, 0.2412], ["O", 0.4242, 0.3342, 0.0664], ["Hf", 0.1803, 0.0718, 0.925], ["O", 0.9566, 0.8478, 0.0123], ["O", 0.8938, 0.0169, 0.8981], ["O", 0.6229, 0.0175, 0.8619], ["Hf", 0.228, 0.5086, 0.7975], ["Hf", 0.5817, 0.9204, 0.0078], ["Hf", 0.7429, 0.1236, 0.9412], ["O", 0.6919, 0.5837, 0.1578], ["O", 0.5638, 0.6001, 0.3729], ["O", 0.3796, 0.3099, 0.496], ["Hf", 0.9431, 0.6314, 0.7994], ["O", 0.9152, 0.0481, 0.2585], ["O", 0.853, 0.7422, 0.1643], ["O", 0.0976, 0.6021, 0.8411], ["Hf", 0.8134, 0.5182, 0.5769], ["O", 0.2485, 0.2731, 0.2835], ["O", 0.5428, 0.27, 0.6634], ["O", 0.1807, 0.4806, 0.1641], ["Si", 0.0539, 0.3012, 0.7798], ["O", 0.2123, 0.0491, 0.6224], ["Hf", 0.7064, 0.3757, 0.762], ["O", 0.9144, 0.0944, 0.4852], ["O", 0.2345, 0.3978, 0.9225], ["Hf", 0.0659, 0.3797, 0.2721], ["O", 0.3916, 0.4349, 0.3123], ["O", 0.316, 0.0467, 0.8314], ["O", 0.2504, 0.8097, 0.6147], ["Si", 0.6486, 0.7007, 0.4167], ["Hf", 0.1934, 0.1179, 0.2089], ["Hf", 0.4192, 0.681, 0.9746], ["Hf", 0.2138, 0.9305, 0.5009], ["O", 0.9875, 0.2462, 0.36], ["O", 0.9939, 0.3644, 0.8883], ["O", 0.8296, 0.5006, 0.755], ["Si", 0.9812, 0.1025, 0.366], ["O", 0.2947, 0.6714, 0.4449], ["Hf", 0.5948, 0.1082, 0.7115], ["Si", 0.3195, 0.084, 0.6993], ["O", 0.7276, 0.205, 0.7877], ["O", 0.9473, 0.4228, 0.4936], ["O", 0.6128, 0.3856, 0.1488], ["O", 0.8771, 0.6356, 0.9625], ["O", 0.7708, 0.4006, 0.9602], ["O", 0.755, 0.638, 0.4785], ["O", 0.9357, 0.431, 0.1828], ["O", 0.0986, 0.9369, 0.862], ["Si", 0.7172, 0.7194, 0.1754], ["Hf", 0.9149, 0.0144, 0.0959], ["O", 0.445, 0.8407, 0.9524], ["O", 0.0906, 0.0344, 0.0887], ["O", 0.875, 0.1835, 0.0483], ["O", 0.1221, 0.3982, 0.7017], ["O", 0.687, 0.7656, 0.3002], ["O", 0.1144, 0.0603, 0.3608], ["Hf", 0.0912, 0.5121, 0.5424], ["Si", 0.3071, 0.3541, 0.3854], ["O", 0.4355, 0.6665, 0.6266], ["O", 0.4837, 0.5701, 0.0924], ["O", 0.0843, 0.6002, 0.3979], ["O", 0.964, 0.6026, 0.6226], ["O", 0.2208, 0.5884, 0.6317], ["O", 0.3896, 0.4349, 0.6929], ["Si", 0.9354, 0.7141, 0.0588], ["O", 0.0506, 0.6573, 0.103], ["O", 0.5911, 0.7981, 0.4937], ["Hf", 0.9161, 0.3485, 0.0362], ["O", 0.7447, 0.9951, 0.0606], ["Si", 0.5393, 0.2716, 0.1089], ["O", 0.6552, 0.0363, 0.5828], ["O", 0.5755, 0.4237, 0.8564], ["O", 0.9265, 0.801, 0.7936], ["O", 0.5491, 0.0225, 0.3475], ["O", 0.1844, 0.4056, 0.4297], ["Hf", 0.525, 0.5067, 0.2429], ["Hf", 0.9036, 0.2581, 0.5363], ["Si", 0.9685, 0.9014, 0.8761], ["Hf", 0.5285, 0.952, 0.4958], ["O", 0.3367, 0.0518, 0.2538], ["Hf", 0.258, 0.3397, 0.0713], ["O", 0.1282, 0.8215, 0.4006], ["O", 0.222, 0.6894, 0.2411], ["O", 0.1209, 0.1958, 0.8365], ["O", 0.5766, 0.6314, 0.8923], ["O", 0.6144, 0.2043, 0.0164], ["Hf", 0.6406, 0.5095, 0.0011], ["O", 0.3667, 0.9336, 0.4539], ["Si", 0.412, 0.3116, 0.6334], ["O", 0.6442, 0.5084, 0.6524], ["O", 0.7664, 0.3418, 0.5875]]}, "structure_after_r2scan": {"lattice_angstrom": [[12.003, 0.44, -0.043], [0.44, 11.755, 0.016], [-0.043, 0.016, 11.221]], "sites_fractional": [["O", 0.2558, 0.604, 0.9825], ["O", 0.3615, 0.6395, 0.7998], ["O", 0.0416, 0.2529, 0.6946], ["O", 0.463, 0.2058, 0.2386], ["O", 0.6845, 0.7941, 0.0442], ["O", 0.503, 0.995, 0.1595], ["O", 0.4676, 0.0213, 0.6676], ["Si", 0.1838, 0.587, 0.1006], ["Si", 0.3241, 0.6788, 0.5537], ["O", 0.3409, 0.2048, 0.7265], ["Hf", 0.505, 0.5437, 0.7311], ["O", 0.0821, 0.2602, 0.1361], ["O", 0.2657, 0.1322, 0.0615], ["Si", 0.2101, 0.6958, 0.3338], ["Si", 0.4623, 0.07, 0.272], ["O", 0.3804, 0.3305, 0.0567], ["Hf", 0.1705, 0.0533, 0.9275], ["O", 0.95, 0.8547, 0.0189], ["O", 0.869, 0.0308, 0.9138], ["O", 0.6102, 0.0448, 0.891], ["Hf", 0.2259, 0.547, 0.792], ["Hf", 0.584, 0.9315, 0.0249], ["Hf", 0.7204, 0.1525, 0.9752], ["O", 0.7108, 0.5814, 0.112], ["O", 0.5482, 0.6079, 0.367], ["O", 0.3416, 0.2929, 0.5156], ["Hf", 0.9328, 0.6571, 0.7859], ["O", 0.9123, 0.0358, 0.2845], ["O", 0.8651, 0.7249, 0.1734], ["O", 0.0931, 0.6498, 0.8042], ["Hf", 0.8174, 0.5139, 0.5715], ["O", 0.2262, 0.2592, 0.2982], ["O", 0.5322, 0.2575, 0.6441], ["O", 0.1619, 0.455, 0.1306], ["Si", 0.0917, 0.3349, 0.7998], ["O", 0.2588, 0.0473, 0.5841], ["Hf", 0.7285, 0.3879, 0.7826], ["O", 0.9382, 0.0957, 0.5192], ["O", 0.2013, 0.397, 0.8793], ["Hf", 0.0597, 0.3652, 0.2823], ["O", 0.3681, 0.4184, 0.3271], ["O", 0.2943, 0.0126, 0.82], ["O", 0.2527, 0.7991, 0.5649], ["Si", 0.6506, 0.6865, 0.3978], ["Hf", 0.1855, 0.1075, 0.2154], ["Hf", 0.4128, 0.6957, 0.9578], ["Hf", 0.2628, 0.932, 0.4525], ["O", 0.9938, 0.2315, 0.3671], ["O", 0.9889, 0.3752, 0.8923], ["O", 0.8306, 0.5247, 0.759], ["Si", 0.9861, 0.0889, 0.3866], ["O", 0.326, 0.6489, 0.4074], ["Hf", 0.6048, 0.1154, 0.7202], ["Si", 0.3362, 0.0671, 0.6976], ["O", 0.7216, 0.2143, 0.8043], ["O", 0.9598, 0.427, 0.4857], ["O", 0.5398, 0.4149, 0.1744], ["O", 0.9117, 0.6379, 0.9614], ["O", 0.7609, 0.3916, 0.9713], ["O", 0.753, 0.5971, 0.4366], ["O", 0.9324, 0.4317, 0.1922], ["O", 0.0678, 0.9501, 0.8517], ["Si", 0.732, 0.7105, 0.1495], ["Hf", 0.9042, 0.0193, 0.1107], ["O", 0.4517, 0.8502, 0.9692], ["O", 0.0811, 0.0298, 0.0956], ["O", 0.8658, 0.1912, 0.0707], ["O", 0.1116, 0.4419, 0.6964], ["O", 0.6728, 0.7501, 0.2721], ["O", 0.1159, 0.0411, 0.3695], ["Hf", 0.0852, 0.539, 0.5362], ["Si", 0.2851, 0.3423, 0.395], ["O", 0.4494, 0.6478, 0.5967], ["O", 0.4695, 0.6069, 0.101], ["O", 0.1058, 0.638, 0.3907], ["O", 0.9447, 0.6219, 0.6008], ["O", 0.235, 0.5884, 0.6062], ["O", 0.385, 0.4266, 0.7054], ["Si", 0.9511, 0.7186, 0.0645], ["O", 0.0751, 0.6752, 0.1103], ["O", 0.6345, 0.7856, 0.4955], ["Hf", 0.9124, 0.3495, 0.0434], ["O", 0.7341, 0.0179, 0.0918], ["Si", 0.4923, 0.2918, 0.1335], ["O", 0.678, 0.021, 0.6078], ["O", 0.5778, 0.4184, 0.8557], ["O", 0.8942, 0.8241, 0.7908], ["O", 0.546, 0.0488, 0.3831], ["O", 0.1661, 0.4163, 0.423], ["Hf", 0.4357, 0.5525, 0.2679], ["Hf", 0.9463, 0.2614, 0.5579], ["Si", 0.9431, 0.9166, 0.8772], ["Hf", 0.5589, 0.9391, 0.5149], ["O", 0.3299, 0.0428, 0.2979], ["Hf", 0.2227, 0.3062, 0.0312], ["O", 0.2028, 0.8293, 0.3174], ["O", 0.2622, 0.6294, 0.2109], ["O", 0.1391, 0.2143, 0.8871], ["O", 0.5556, 0.6227, 0.8934], ["O", 0.5931, 0.2393, 0.0508], ["Hf", 0.6069, 0.4958, 0.0229], ["O", 0.4183, 0.8858, 0.4561], ["Si", 0.4012, 0.299, 0.6472], ["O", 0.6516, 0.4991, 0.6519], ["O", 0.8077, 0.3381, 0.6181]]}, "run_times": ["r²SCAN and HSE06 on the channel's crystal in our DFT code (8 atoms): 64 s on 16 vCPUs (AMD EPYC).", "melt, quench and vibrations of the glass with PET-MAD, 6 runs (105 atoms): 1,187 to 1,259 s each on 4 vCPUs (Intel Xeon).", "r²SCAN relaxation of the glass in our DFT code, 6 runs (105 atoms): 178 to 429 s each on 16 vCPUs (AMD EPYC, Intel Xeon).", "levels of the glass in our DFT code, once with HSE06 and twice with dielectric-dependent PBE0, 6 runs (105 atoms): 356 to 573 s each on 16 vCPUs (AMD EPYC, Intel Xeon).", "melt and quench of the insulator on the channel with PET-MAD, 10 runs (259 atoms): 1,084 to 1,282 s each on 16 vCPUs (AMD EPYC).", "r²SCAN relaxation of the stack in our DFT code, 10 runs (259 atoms): 357 to 1,014 s each on 16 vCPUs (AMD EPYC, Intel Xeon)."]}